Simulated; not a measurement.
{"material": "ZrRu on CdTe(001)", "family": "metallic compounds on III–V and II–VI semiconductors", "design": {"semiconductor": "CdTe", "face": "(001)", "contact": "ZrRu"}, "name": "ZrRu on CdTe(001)", "semiconductor": "CdTe", "semiconductor_face": "(001)", "contact": "ZrRu", "contact_structure": "relaxed from COD 1539013", "contact_space_group": "Pm-3m", "spin": "none, so any magnetic order is left out", "terminating_element": null, "segregated_element": null, "method": "Periodic cells of alternating semiconductor and contact, each with two interfaces and its own orientation of the contact, which takes the strain. The learned potential PET-MAD chose each cell's endings and arrangement. Our DFT code then relaxed all but the semiconductor's middle in r²SCAN (PAW, 480 eV). A barrier joins r²SCAN's Fermi level to the bulk's HSE06 band edges through the electrostatic potential in that middle, with spin–orbit coupling in the valence edge. It and the interface energy are means of the cell's two interfaces. The interface energy is against the bulk semiconductor and the strained contact, whose strain energy is the learned potential's, at the chemical potentials given, which are in the middle of any range that is left free, and against the pure element for any added atoms. That with no reservoir has each cell at the potentials that favour it least, of those that the two crystals allow. A relaxation has settled once its forces are under 0.12 eV/Å and the next step promises under 0.03 eV, or once they are under 0.35 eV/Å and two steps have gained under 0.03 eV.", "check_against_measurements": {"summary": "This method failed its comparison with measurements on such contacts. Against 47 published barriers of cleanly laid contacts on III–V crystals, nearly all pure metals and two on an antimony-covered face, it was 0.30 eV off (root mean square), and 0.19 eV too low on average. The difference between two contacts on one crystal was 0.22 eV off, which is worse than the 0.17 eV of predicting none, though the difference between two semiconductors under one metal did beat that. These compounds, the ordered alloys and interface energies are unchecked. So these values are this method's, and aren't known to be a real contact's.", "properties": {}}, "notes": ["with one cell, the barrier is that of the arrangement found, and another search could give a different one", "every interface is clean and at 0 K; the search lets the outer 3 to 4 Å of each crystal mix, which for a reactive metal can take up most or all of the contact, as that may be only 11 Å thick", "the search is short and can miss the lowest arrangement, and the barriers have no image lowering or band bending", "the k-mesh is shifted to leave out the zone's centre, so states at a band's very edge aren't sampled; a negative barrier means that the Fermi level lies in the band, and its size is rough", "VASP supplied the band edges' small steps from the k-mesh to the true extrema, and the spin–orbit shift", "the comparison with measurements above has no II–VI crystal; in a separate one, electron barriers on ZnS, ZnTe and CdTe were nearly 0.4 eV too low"], "caution": "Some of these results are doubtful; see the notes after them.", "electron_barrier_eV": 1.05, "hole_barrier_eV": 0.2, "hse06_band_gap_eV": 1.24, "interface_energy_J_per_m2": 0.66, "interface_energy_with_no_reservoir_J_per_m2": 1.52, "values_are": "means over the cells", "cells_without_a_result": 0, "barrier_standard_error_eV": 0.44, "barrier_standard_error_is": "from the difference between a cell's two interfaces", "chemical_potentials_against_the_elements_eV": {"Cd": -0.57, "Te": -0.57, "Zr": -0.73, "Ru": -0.73}, "cells": [{"contact_face": "(100)", "contact_strains_percent": [0.7, 0.7], "area_angstrom2": 43.0, "formula": "Cd13Ru16Te16Zr20", "electron_barrier_eV": 1.05, "hole_barrier_eV": 0.2, "interface_energy_J_per_m2": 0.66, "rough_electron_barriers_at_the_semiconductors_upper_and_lower_faces_from_the_field_in_its_middle_eV": [0.61, 1.48], "k_mesh": [4, 4, 1], "largest_force_eV_per_angstrom": 0.063, "relaxation_settled": true, "thickest_mixed_layer_angstrom": 0.0, "contact_atoms": 36, "contact_atoms_over_3.6_angstrom_from_the_semiconductors": 28, "structure_from_the_learned_potential": {"lattice_angstrom": [[4.639, 4.639, 0.0], [-4.639, 4.639, 0.0], [2.315, -0.01, 40.803]], "species": ["Zr", "Zr", "Zr", "Zr", "Ru", "Ru", "Ru", "Ru", "Zr", "Zr", "Zr", "Zr", "Te", "Te", "Cd", "Te", "Te", "Cd", "Cd", "Te", "Te", "Cd", "Cd", "Te", "Te", "Cd", "Cd", "Te", "Te", "Cd", "Cd", "Te", "Te", "Cd", "Cd", "Te", "Te", "Cd", "Cd", "Te", "Te", "Zr", "Zr", "Zr", "Zr", "Ru", "Ru", "Ru", "Ru", "Zr", "Zr", "Zr", "Zr", "Ru", "Ru", "Ru", "Ru", "Zr", "Zr", "Zr", "Zr", "Ru", "Ru", "Ru", "Ru"], "cartesian_positions_angstrom": [[0.013, 4.632, -16.531], [-2.306, 6.951, -16.528], [2.33, 6.954, -16.529], [4.65, 4.634, -16.527], [2.34, 4.633, -14.898], [-2.318, 4.634, -14.898], [0.011, 2.316, -14.77], [0.012, 6.953, -14.77], [0.025, 4.63, -13.23], [0.013, 0.021, -13.22], [2.324, 6.967, -13.224], [-2.286, 6.956, -13.224], [-2.264, 4.644, -11.202], [2.302, 4.644, -11.204], [0.002, 4.648, -8.724], [0.007, 2.023, -8.232], [0.006, 7.268, -8.22], [-2.309, 2.318, -6.584], [2.324, 2.319, -6.583], [-2.32, 4.639, -4.92], [2.32, 4.639, -4.92], [4.639, 4.639, -3.28], [0.0, 4.639, -3.28], [0.0, 2.32, -1.64], [0.0, 6.959, -1.64], [2.32, 6.959, 0.0], [2.32, 2.32, 0.0], [-2.32, 4.639, 1.64], [2.32, 4.639, 1.64], [4.639, 4.639, 3.28], [0.0, 4.639, 3.28], [0.0, 2.32, 4.92], [0.0, 6.959, 4.92], [2.354, 6.952, 6.564], [2.29, 2.311, 6.564], [2.313, 4.633, 8.217], [-2.327, 4.633, 8.221], [-0.008, 8.322, 9.57], [-0.004, 5.564, 9.57], [0.0, 4.659, 12.397], [-0.001, 9.217, 12.399], [-0.009, 2.297, 14.441], [2.315, 4.613, 14.443], [-2.317, 4.629, 14.442], [0.006, 6.944, 14.459], [-2.315, 6.935, 16.003], [2.323, 6.935, 16.003], [0.004, 9.26, 16.113], [0.004, 4.609, 16.113], [0.006, 2.297, 17.746], [2.326, 4.617, 17.747], [-2.311, 4.618, 17.748], [0.008, 6.938, 17.754], [0.007, 9.254, 19.375], [2.327, 6.936, 19.362], [-2.313, 6.935, 19.362], [0.006, 4.616, 19.375], [0.009, 6.94, 21.013], [2.329, 4.62, 21.01], [-2.31, 4.621, 21.011], [0.009, 2.301, 21.01], [0.006, 9.258, 22.644], [2.326, 6.938, 22.663], [-2.313, 6.939, 22.663], [0.007, 4.619, 22.644]]}, "structure_relaxed_in_r2scan": {"lattice_angstrom": [[4.639, 4.639, 0.0], [-4.639, 4.639, 0.0], [2.315, -0.014, 40.709]], "species": ["Zr", "Zr", "Zr", "Zr", "Ru", "Ru", "Ru", "Ru", "Zr", "Zr", "Zr", "Zr", "Te", "Te", "Cd", "Te", "Te", "Cd", "Cd", "Te", "Te", "Cd", "Cd", "Te", "Te", "Cd", "Cd", "Te", "Te", "Cd", "Cd", "Te", "Te", "Cd", "Cd", "Te", "Te", "Cd", "Cd", "Te", "Te", "Zr", "Zr", "Zr", "Zr", "Ru", "Ru", "Ru", "Ru", "Zr", "Zr", "Zr", "Zr", "Ru", "Ru", "Ru", "Ru", "Zr", "Zr", "Zr", "Zr", "Ru", "Ru", "Ru", "Ru"], "cartesian_positions_angstrom": [[0.012, 4.634, -16.496], [-2.308, 6.952, -16.493], [2.33, 6.954, -16.493], [4.65, 4.634, -16.49], [2.343, 4.635, -14.903], [-2.32, 4.636, -14.903], [0.012, 2.319, -14.804], [0.014, 6.954, -14.804], [0.02, 4.632, -13.256], [0.012, 0.012, -13.232], [2.325, 6.966, -13.237], [-2.295, 6.959, -13.239], [-2.255, 4.641, -11.206], [2.283, 4.642, -11.205], [0.002, 4.638, -8.709], [0.005, 2.014, -8.247], [0.005, 7.26, -8.242], [-2.313, 2.319, -6.589], [2.323, 2.319, -6.589], [-2.32, 4.639, -4.92], [2.32, 4.639, -4.92], [4.639, 4.639, -3.28], [0.0, 4.639, -3.28], [0.0, 2.32, -1.64], [0.0, 6.959, -1.64], [2.32, 6.959, 0.0], [2.32, 2.32, 0.0], [-2.32, 4.639, 1.64], [2.32, 4.639, 1.64], [4.639, 4.639, 3.28], [0.0, 4.639, 3.28], [0.0, 2.32, 4.92], [0.0, 6.959, 4.92], [2.356, 6.956, 6.552], [2.284, 2.315, 6.551], [2.318, 4.635, 8.222], [-2.324, 4.635, 8.224], [-0.005, 8.369, 9.608], [-0.003, 5.527, 9.609], [0.003, 4.671, 12.448], [0.002, 9.215, 12.45], [-0.002, 2.304, 14.481], [2.32, 4.62, 14.481], [-2.316, 4.628, 14.482], [0.007, 6.945, 14.504], [-2.317, 6.941, 16.06], [2.328, 6.94, 16.059], [0.006, 9.263, 16.132], [0.005, 4.617, 16.132], [0.007, 2.299, 17.729], [2.326, 4.619, 17.731], [-2.312, 4.62, 17.731], [0.008, 6.939, 17.733], [0.007, 9.26, 19.361], [2.327, 6.94, 19.349], [-2.313, 6.94, 19.349], [0.007, 4.62, 19.361], [0.008, 6.941, 20.974], [2.327, 4.621, 20.974], [-2.312, 4.623, 20.975], [0.006, 2.302, 20.972], [0.007, 9.26, 22.587], [2.327, 6.942, 22.609], [-2.313, 6.939, 22.609], [0.008, 4.622, 22.587]]}}], "notes_on_the_results": {"notes": ["in cell 1 the two interfaces together are rich in the semiconductor's anions, as the search could choose among a face's endings and add atoms; a real contact with fewer to draw on could have another barrier", "at hole barriers under −0.04 eV the Fermi level is inside r²SCAN's own valence band, whose holes may hold the barrier up", "the search could add or remove atoms at the chemical potentials given, as if from a reservoir, and the interface energy includes what that gained; had the two crystals been their only source, with pure elements left over, the same cells would give 1.52 J/m², or less if those elements reacted in turn", "the calculated gap is 0.2 to 0.4 eV narrower than the measured one"]}, "run_times": ["structure search with the learned potential PET-MAD (65 atoms): 342 s on 16 vCPUs (AMD EPYC).", "r²SCAN relaxation in our DFT code (65 atoms): 50 s on 16 vCPUs (AMD EPYC).", "r²SCAN single point in our DFT code (65 atoms): 210 s on 16 vCPUs (AMD EPYC)."]}